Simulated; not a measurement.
{"formula": "RbSrBiBr6", "space_group": "P-31c", "property": "band gap", "method": {"name": "HSE06, without phonons or spin–orbit coupling, but for the values that name the coupling", "program": "dft", "known_error": "In our tests on 56 compounds of Tl, Pb or Bi, HSE06 without spin–orbit coupling missed the measured gap by 0.5 eV on average, and was usually too wide."}, "notes": ["HSE06's band edges were sought on its k-mesh, at points where the ground state's bands lie at or near their edges, and where its own levels pointed to a narrower gap. So a place that symmetry doesn't fix is usually taken from those bands, and is only rough.", "The change that spin–orbit coupling makes to the gap is from HSE06 made self-consistent with it.", "In our tests on 16 gaps under 4 eV, HSE06 with the coupling was 0.2 eV narrower than measured on average, and it can be 1 eV narrower in an ionic crystal.", "Coordinates of k are in the reciprocal axes of the conventional cell."], "values": {"band_gap_eV": 4.68, "gap_type": "direct", "valence_top_at": "near k = (0.25, 0.25, 0.15)", "conduction_bottom_at": "near k = (0.25, 0.25, 0.15)", "least_direct_gap_eV": 4.68, "band_gap_with_spin_orbit_eV": 3.47, "least_direct_gap_with_spin_orbit_eV": 3.47}, "structure": {"cell": {"a": 7.692, "c": 13.911}, "sites": [["Rb", "2b", 0, 0, 0], ["Sr", "2c", "1/3", "2/3", 0.25], ["Bi", "2d", "2/3", "1/3", 0.25], ["Br", "12i", 0.0167, 0.38, 0.6294]], "relaxed_in": "r²SCAN+rVV10", "starting_structure": "a calculated one from the Alexandria database"}, "ground_state": {"method": "r²SCAN+rVV10", "program": "dft", "energy_above_hull_meV_per_atom": 38, "band_gap_eV": 4.19, "band_gap_with_spin_orbit_eV": 3.02, "magnetic_order": "none"}, "notes_on_the_results": {"notes": ["The valence bands are as high at M, to within 0.01 eV."]}, "run_times": {"this_property": ["HSE06 single point with band energies, 2 runs (18 atoms, 12 k-points, bands at 4 k-points): 49 to 55 s each on 16 vCPUs (Intel Xeon).", "HSE06+SOC single point with band energies (18 atoms, 12 k-points, bands at 4 k-points): 4.7 min on 32 vCPUs (Intel Xeon).", "Together these used 2.9 vCPU-hours."]}}